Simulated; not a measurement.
{"formula": "SnV2(PO4)3", "space_group": "C2", "property": "refractive index and optical absorption", "method": {"name": "r²SCAN+U by independent particles, moved to HSE06's gap, without excitons, local fields, phonons or spin–orbit coupling", "program": "dft", "known_error": "We have no test on magnets, and in our tests on 54 other crystals with direct gaps over 1.2 eV, it missed the refractive index measured below the gap by 3% on average."}, "notes": ["HSE06 can hold up moments and open a false gap in a compound that is really a metal, as many with one d electron or a mixed valence are.", "The onsets share the error of HSE06's gap. In our tests on seven magnetic oxides of Ti or V, HSE06's gap was 0.9 to 2.2 eV wider than the measured one.", "Coordinates of k are in the reciprocal axes of the conventional cell.", "The remaining notes are on the crystal's structure and ground state.", "In our tests on oxides, the gap in r²SCAN with a U missed measured ones by 0.5 eV on average, and was about as often too wide as too narrow.", "r²SCAN+U can choose the wrong magnetic order, or give one to a crystal that really has none.", "With a U, an order of the d orbitals can distort a crystal far more than it really does."], "caution": "Some of these results are doubtful; see the notes after them.", "structure": {"cell": {"a": 14.648, "b": 8.392, "c": 9.064, "beta": 122.17}, "sites": [["Sn", "4c", 0.2331, 0, 0.196], ["V", "4c", 0.0956, 0.9971, 0.7904], ["V", "4c", 0.1027, 0.4957, 0.3121], ["P", "2a", 0, 0.7773, 0], ["P", "2b", 0, 0.7096, 0.5], ["P", "4c", 0.14, 0.3589, 0.9962], ["P", "4c", 0.1432, 0.1398, 0.4974], ["O", "4c", 0.0478, 0.4286, 0.8282], ["O", "4c", 0.0579, 0.0498, 0.3364], ["O", "4c", 0.0654, 0.6796, 0.1653], ["O", "4c", 0.0728, 0.6073, 0.4655], ["O", "4c", 0.0766, 0.8078, 0.6631], ["O", "4c", 0.0806, 0.8842, 0.9839], ["O", "4c", 0.129, 0.1373, 0.6517], ["O", "4c", 0.1382, 0.3194, 0.447], ["O", "4c", 0.1383, 0.3851, 0.1593], ["O", "4c", 0.1441, 0.1745, 0.9767], ["O", "4c", 0.2446, 0.4318, 0.0195], ["O", "4c", 0.2467, 0.5791, 0.4559]], "relaxed_in": "r²SCAN+U (U = 1 eV on V)", "starting_structure": "a calculated one from the Materials Project"}, "values": {"refractive_index_at_long_wavelengths": 1.93, "electronic_permittivity": 3.71, "refractive_index_at_589_nm": 2.17, "refractive_index_at_589_nm_by_polarisation": {"at 5° from a": 2.06, "nearly perpendicular to the ab plane": 2.18, "along b": 2.27}, "birefringence_at_long_wavelengths": 0.108, "birefringence_at_589_nm": 0.209, "abbe_number": null, "onset_of_direct_absorption_at_1_per_μm_eV": 1.99, "onset_above_band_gap_eV": 0.03, "onset_of_direct_absorption_at_10_per_μm_eV": 2.22, "direct_absorption_at_589_nm_per_μm": 6.1, "efficiency_of_an_ideal_solar_cell_0.5_μm_thick_by_direct_absorption_percent": 21.1}, "ground_state": {"method": "r²SCAN+U", "program": "dft", "energy_above_hull_meV_per_atom": 54, "magnetic_order": "ferromagnetic"}, "notes_on_the_results": {"notes": ["Every transition is moved up by 1.30 eV, which makes the least direct gap 1.99 eV, as in HSE06. The band gap in HSE06 is 1.97 eV, and without phonons nothing is absorbed between the two.", "The transition across r²SCAN+U's least direct gap, at a point near k = (0.07, 0, 0.14), is weak: its Kane energy 2|p|²/m is 0.03 eV, as a mean over polarisations. No transition at that point up to 3.0 eV higher has a mean Kane energy of 1 eV.", "Up to 9 eV, the mean ε₂, smoothed by 0.1 eV, has peaks of 1.5 at 2.2 eV, 1.9 at 5.2 eV and 3.1 at 6.8 eV.", "Light of 589 nm lies above the direct gap, so the index there is the real part of a complex one, which we haven't tested and which can change fast with the wavelength. The mean index doesn't rise from 656 nm to 486, where it is 2.13 and 1.77, so it has no Abbe number.", "Sunlight (AM1.5G) offers 15.3 mA/cm² above the band gap of 1.97 eV, of which a film 500 nm thick on a mirror, with no reflection at its front, absorbs 13.8. With only the radiative loss of a perfect absorber with that gap, a film's efficiency would be 21.1%. That is as uncertain as the absorption near the edge.", "The shift exceeds the gap that it corrects, so the strength of the absorption near the edge is uncertain. Where that absorption is strong, the index is uncertain too, even at long wavelengths. In a magnet one shift for all transitions is crude, and those within an ion's own shell, which colour many such crystals, are missing.", "The remaining notes are on the crystal's structure and ground state.", "The crystal's relaxation began in space group R-3c with 36 atoms in the primitive cell, and didn't keep that symmetry."]}, "run_times": {"this_property": ["HSE06 single point with band energies (36 atoms, 16 k-points, bands at 6 k-points, spin-polarised): 3.5 min on 16 vCPUs (AMD EPYC).", "r²SCAN+U single point with independent-particle optics (36 atoms, 96 k-points, 48-point k-mesh for the optics, 253 bands, k·p interpolation between the k-points, spin-polarised): 3.3 min on 16 vCPUs (AMD EPYC).", "r²SCAN+U single point with independent-particle optics (36 atoms, 96 k-points, 1 k-point for the optics, 66 empty bands, spin-polarised): 4.3 min on 16 vCPUs (AMD EPYC).", "Together these used 3.0 vCPU-hours."]}}